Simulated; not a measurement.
{"formula": "Y3ScIr4", "space_group": "P4/mmm", "property": "electric field gradients and quadrupole couplings", "method": {"name": "r²SCAN", "program": "dft", "known_error": "These runs use's own PAW data, which differ from the ground state's."}, "notes": ["The gradients are for atoms at rest. Vzz is the tensor's principal value of largest size. A coupling is the size of eQVzz/h, for the isotope's tabulated quadrupole moment Q (Stone, IAEA, INDC(NDS)-0833, 2021). A site's number counts its element's sites in the structure's order.", "Spin–orbit coupling is left out, which can move the gradients at and beside Ir. In our tests it moved some heavy elements' by next to nothing, and Bi's in Bi₂Se₃ by over half."], "caution": "Some of these results are doubtful; see the notes after them.", "values": {"sites": {"Y1": {"Vzz_1e21_V_per_m2": -3.74, "asymmetry": 0.0}, "Y2": {"Vzz_1e21_V_per_m2": -3.5, "asymmetry": 0.0}, "Sc": {"Vzz_1e21_V_per_m2": -0.21, "asymmetry": 0.0, "isotope": "45Sc", "quadrupole_coupling_size_MHz": 1.1, "highest_NQR_line_MHz": 0.236}, "Ir1": {"Vzz_1e21_V_per_m2": 11.1, "asymmetry": 0.0, "Vzz_axis": "along c", "isotope": "191Ir", "quadrupole_coupling_size_MHz": 220, "highest_NQR_line_MHz": 110}, "Ir2": {"Vzz_1e21_V_per_m2": 2.47, "asymmetry": 0.0, "Vzz_axis": "along c (towards a neighbouring Ir)", "isotope": "191Ir", "quadrupole_coupling_size_MHz": 48.8, "highest_NQR_line_MHz": 24.4}}}, "structure": {"cell": {"a": 3.311, "c": 13.895}, "sites": [["Y", "1a", 0, 0, 0], ["Y", "2g", 0, 0, 0.2565], ["Sc", "1b", 0, 0, 0.5], ["Ir", "2h", 0.5, 0.5, 0.1289], ["Ir", "2h", 0.5, 0.5, 0.3884]], "relaxed_in": "r²SCAN", "starting_structure": "a calculated one from the Alexandria database"}, "ground_state": {"method": "r²SCAN", "program": "dft", "energy_above_hull_meV_per_atom": 20, "magnetic_order": "none"}, "notes_on_the_results": {"notes": ["By Löwdin's projections in the DFT code, Ir1's d orbitals hold 8.13 electrons, and dxy + dx²−y² − (dxz + dyz)/2 − dz² is −0.05, with z along the axis of Vzz; Ir2's d orbitals hold 8.15 electrons, and dxy + dx²−y² − (dxz + dyz)/2 − dz² is −0.06, with z along the axis of Vzz. These counts move charge from anions to cations, so they compare only between sites with like neighbours, and to about 0.03 electron. A positive imbalance makes Vzz more positive, but uneven p orbitals, which aren't counted, often outweigh it.", "The gradient at Ir1 and Ir2 is less sure than the known error says.", "At Y1, Y2 and Sc, a coarser mesh of k-points may change the gradient by up to a quarter, or by 0.04 × 10²¹ V/m² where it is small."]}, "run_times": {"this_property": ["r²SCAN single point with electric field gradients (8 atoms, 2,592 k-points): 87 s on 4 vCPUs (Intel Xeon).", "r²SCAN single point with electric field gradients on a coarser k-mesh as a check (8 atoms, 1,176 k-points): 33 s on 4 vCPUs (Intel Xeon).", "r²SCAN single point (8 atoms, 576 k-points): 15 s on 4 vCPUs (AMD EPYC).", "Together these used 9.0 vCPU-minutes."]}}